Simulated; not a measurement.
{"formula": "Ba2Ga5Ge3", "space_group": "Ibam", "property": "optical response and colour of a metal", "method": {"name": "r²SCAN", "program": "dft", "known_error": "In our tests on 21 metals, its reflectance near 633 nm missed the measured one by 4 percentage points in the median, but by 19 to 28 in copper, TiN and AuAl₂, and in an earlier test by 38 in VN."}, "notes": ["The spectrum is that of independent particles, without local fields or spin–orbit coupling. The free electrons' damping isn't calculated, but taken as 0.1 eV. The transitions between bands are smeared by 0.1 eV, and their lifetimes, which would smooth peaks and dips, are left out.", "A reflectance is a flat surface's at normal incidence, and the colour is that of its mirror reflection in daylight. They and ε are means over polarisations. The film is free-standing and has that mean ε, and the sunlight is AM1.5G. The sphere is far smaller than the wavelength, and a value for a range is a mean over photon energy. The dip is the lowest clear local minimum from 390 to 750 nm, and its place is only rough.", "The lowest plasmon is taken as the first energy at which ε₁ rises through zero with an ε₂ under 2, or under 5 if that zero is sharp. The strongest peak of energy loss can lie far higher. Over 8 eV ε₁ often grazes zero, so the plasmon can be many eV wide, and another zero could have counted. Its energy hasn't been tested against measurement."], "structure": {"cell": {"a": 10.091, "b": 13.485, "c": 6.723}, "sites": [["Ba", "8j", 0.2499, 0.3744, 0], ["Ga", "4a", 0, 0, 0.25], ["Ga", "8g", 0, 0.2493, 0.25], ["Ga", "8j", 0.1199, 0.627, 0], ["Ge", "4b", 0.5, 0, 0.25], ["Ge", "8j", 0.123, 0.1232, 0]], "relaxed_in": "r²SCAN", "starting_structure": "a calculated one from the Alexandria database"}, "values": {"unscreened_plasma_energy_of_free_electrons_eV": 4.51, "least_unscreened_plasma_energy_over_polarisations_eV": 1.85, "polarisation_of_plasmon_and_onset": "along c", "lowest_plasmon_eV": 12.21, "interband_onset_eV": null, "reflectance_percent": {"450 nm": 60, "550 nm": 56, "633 nm": 52, "650 nm": 51}, "permittivity_at_633_nm": {"ε1": 7.6, "ε2": 19}, "dip_in_reflectance": {"wavelength_nm": 650, "reflectance_percent": 51}, "interband_ε2": {"0.5 eV": 53, "0.75 eV": 41, "1 eV": 24, "1.25 eV": 18, "1.5 eV": 18, "2 eV": 20, "3 eV": 20, "5 eV": 6.5}, "colour_CIELAB": {"L*": 79, "a*": -1, "b*": -4, "C*": 4}, "sunlight_absorbed_by_an_opaque_piece_percent": 39, "daylight_through_a_10_nm_film_percent": 18, "width_of_hyperbolic_range_eV": 0.45, "absorption_of_a_small_sphere_in_water_um2_per_um3": {"400 to 700 nm": 11, "700 to 1350 nm": 4.6}, "mean_interband_ε2_from_800_to_2500_nm": 29}, "ground_state": {"method": "r²SCAN", "program": "dft", "energy_above_hull_meV_per_atom": 66, "magnetic_order": "none"}, "notes_on_the_results": {"notes": ["The free electrons' plasma energy is 4.51 eV (1.9 along a, 5.2 along b and 5.6 along c). The plasmon is given for light polarised along c, where the crystal conducts best. That polarisation's ε₁ first rises through zero at 1.95 eV, but with an ε₂ of 18 that is too damped to count as a plasmon. The lowest zero that is sharp, or has little loss, is the plasmon at 12.21 eV.", "Up to 8 eV, the mean ε₂ of the transitions between bands has a local peak of 26 at 2.3 eV. For light polarised along c, the ε₂ of the transitions between bands is already over 1 at 0.3 eV, the lowest energy that is looked at, so no onset is given. A clear window, in which it stays under 1 just above the plasmon, is looked for only where the plasmon lies under 5 eV.", "The absorption of a small sphere of it in water has no strong, clear peak between 0.5 and 5 eV, but rises to 75 μm² per μm³ by 5 eV. The sphere's plasmon needs ε₁ near −3.5 and a small ε₂.", "From 0.85 eV to 1.30 eV the crystal is hyperbolic: ε₁ is negative for one polarisation and positive for another, and in both larger in size than ε₂. The loss matters least at 1.04 eV, where ε is 19 + 14i along a, −33 + 29i along b and −40 + 29i along c. Its lower end is set by the positive ε₁, and just beyond it ε is 18 + 18i along a. Its upper end is set by the negative ε₁, and just beyond it ε is −19 + 19i along c. The next widest such range is from 0.55 to 0.82 eV."]}, "run_times": {"this_property": ["r²SCAN single point with independent-particle optics (20 atoms, 160 k-points, 80-point k-mesh for the optics, 277 bands, k·p interpolation between the k-points): 77 s on 16 vCPUs (AMD EPYC)."]}}